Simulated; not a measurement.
{"formula": "Sr2CuO3", "space_group": "Immm", "property": "barrier to an ion's migration", "of": {"ion": "O", "charge": -2, "mechanism": "vacancy", "path": "the easiest"}, "method": {"name": "HSE06 in a supercell, on paths from nudged elastic bands in the learned potential PET-OMat", "program": "The DFT code, with UPET 0.3.1 and ASE 3.30 for the paths", "known_error": "In our tests on 21 barriers of charged defects in insulators, nearly all of them vacancies, HSE06 missed the measured one by 0.16 eV on average and was too low in 17, where r²SCAN missed by 0.13 eV; none of those tests was on a magnet."}, "notes": ["Those differ slightly, which adds to the error of any difference between the runs, and can by itself fail a check.", "The barrier is the least energy, above the lowest form of one isolated vacancy, at which the hops that were found join into an endless path. The energy to make the vacancy, its binding to other defects, and zero-point motion are left out.", "The supercell has 96 atoms and repeats every 10.5 Å, with the crystal's lattice held. The vacancy is made by removing O²⁻, against a uniform background charge, so no polaron goes with it. The lattice is r²SCAN's, and HSE06's own could give another barrier. The potential has no notion of charge, so its own energies may be those of another charge.", "The potential's own values come from structures that the learned potential PET-OMat relaxed and DFT didn't. The potential was trained on PBE, and has no notion of charge.", "HSE06 samples the supercell's whole zone with one special k-point.", "The limiting hop is that of DFT's path, and needn't be the one that sets the potential's own barrier.", "An element's sites are numbered in the order in which the structure lists them.", "Fixed settings of the search for hops, unless a run says otherwise: BFGS relaxes the defect's forms to 0.015 eV/Å or for 150 steps, whichever comes first. A band starts with 5 to 9 images between its ends, and has springs of 1 eV/Å² and the improved tangent. FIRE moves it to 0.3 eV/Å or for 25 steps, and then, with its top image climbing and looser limits for the others, to 0.04 eV/Å or for 80 steps. A band that passes a resting place is split there. A top image that hasn't settled is then moved on its own, by BFGS. A hop is given up if its ends relax to other places, if over 0.12 eV/Å is left on its top image, or if an atom jumps over 2.2 Å between images. In a larger cell BFGS relaxes each form and saddle to 0.01 eV/Å or for 110 steps, with a saddle kept from moving along its band. Any band still running 120 minutes into the search is stopped, and so is any relaxation at 180 minutes.", "Fixed settings of DFT's correction of a hop: it takes up to 10 quasi-Newton steps, which start from the potential's force constants and move no atom over 0.2 Å. They end once the next is predicted to change the energy by under 0.02 eV, or 0.06 after the last that is allowed, and that change is added. A saddle whose first forces reach 0.15 eV/Å (rms) is also tested by a step off it, if any step is left. HSE06 takes its own such steps after the semilocal functional's, from that one's geometry and force constants wherever it has settled the cell.", "The remaining notes are on the crystal's structure and ground state.", "r²SCAN can choose the wrong magnetic order, or give one to a crystal that really has none."], "caution": "Some of these results are doubtful; see the notes after them.", "structure": {"cell": {"a": 3.51, "b": 3.915, "c": 12.64}, "sites": [["Sr", "4i", 0, 0, 0.3528], ["Cu", "2a", 0, 0, 0], ["O", "2d", 0.5, 0, 0.5], ["O", "4i", 0, 0, 0.1544]], "relaxed_in": "r²SCAN", "starting_structure": "a measured one from the Crystallography Open Database"}, "values": {"barrier_eV": 0.92, "path_crosses_the_crystal": "along b", "hops_calculated_in_DFT": [{"between": "O1 and O2", "length_Å": 2.76, "direction": "in the bc plane", "saddle_above_the_lowest_form_eV": 0.92}, {"between": "O1 and O1", "length_Å": 3.51, "direction": "along a", "saddle_above_the_lowest_form_eV": 1.42}], "energy_above_the_lowest_form_eV": {"O1": 0.0, "O2": 0.52}, "neighbours_of_the_moving_ion": {"at_the_limiting_saddle": "1 Cu at 1.76 Å and 2 Sr at 2.34 Å", "nearest_other_atom_there": "Cu at 2.92 Å", "nearest_Cu_there_had_they_not_moved": "1.52 Å", "nearest_Cu_when_it_is_on_its_lattice_site": "1 at 1.95 Å"}, "by_the_learned_potential_alone": {"barrier_without_size_correction_eV": 1.68, "energies_along_the_limiting_hop_without_size_correction_eV": [0.0, 0.21, 0.8, 1.44, 1.74, 1.45, 1.25], "limiting_hop_bows_by_Å": 0.1}}, "ground_state": {"method": "r²SCAN", "program": "dft", "energy_above_hull_meV_per_atom": 0, "magnetic_order": "antiferromagnetic"}, "notes_on_the_results": {"notes": ["As the potential relaxes it in this supercell, without DFT, the vacancy is lowest at O1. It is 1.25 eV higher at O2.", "The barrier isn't corrected for the strain between the defect and its periodic copies, which is often worth 0.1 eV. The potential's correction, from a cell of 288 atoms (15.7 Å), wasn't applied, since the potential is too far from HSE06 here.", "For comparison, r²SCAN by the DFT code puts the limiting saddle 1.62 eV above the same form of the vacancy, in the same supercell, where HSE06 has 0.92.", "The supercell's net moment is 0.0 μB with the vacancy at rest, and 0.0 at the saddle. Each was started from one pattern of spins, and other states of the spins or orbitals, which weren't searched, could shift the barrier.", "On the vacancy as r²SCAN had relaxed it, HSE06 found forces of 0.15 eV/Å (rms), and took 3 steps, which moved atoms by up to 0.05 Å. On the saddle as r²SCAN had relaxed it, HSE06 found forces of 0.21 eV/Å (rms), and took 2 steps, which moved atoms by up to 0.06 Å.", "HSE06's barrier was sought only for the easiest path. In the semilocal functional, the easiest path takes 1.59 eV, and joining hops into one network in all three directions takes 3.08 eV, by a calculation that rests partly on structures which only the potential relaxed.", "To the potential this lattice is squeezed, with a mean pressure of 2.9 GPa, which can shift its own values. PET-OMat takes no spins as input, and learned mostly from parallel ones.", "In the supercell the potential has 1.68 eV for the saddle that limits its own easiest path, and on the same structures, with no atom moved, a second potential, MACE-MPA-0, has 1.72 eV.", "The search follows a limited number of forms and hops, and can miss a lower path. Of 9 candidate hops, 8 were followed to a saddle, and 1 of those proved to be several hops in a row.", "The remaining notes are on the crystal's structure and ground state.", "Without a U, the gap in r²SCAN of a compound with moments on an open d shell can be several times too narrow."]}, "run_times": {"this_property": ["PBEsol+U single point, 2 runs (12 atoms, 20 k-points, spin-polarised): 4 to 7 s each on 4 vCPUs (AMD EPYC).", "PBEsol+U search for the lowest filling of the orbitals (12 atoms, 20 k-points, spin-polarised, light settings): 6 s on 4 vCPUs (Intel Xeon 6975P-C).", "HSE06 single point, 18 runs (spin-polarised): from 76 s (12 atoms, 32 k-points) to 81 min (95 atoms, 1 k-point, charged cell) on 16 vCPUs (AMD EPYC), summing to 8.5 h.", "r²SCAN single point (12 atoms, 32 k-points, spin-polarised): 6 s on 4 vCPUs (AMD EPYC).", "r²SCAN single point, 15 runs (95 atoms, 1 k-point, spin-polarised, charged cell): 22 to 47 s each on 16 vCPUs (AMD EPYC), summing to 7.6 min.", "The learned potential PET-OMat, relaxations and nudged elastic bands for a vacancy's hops (95 atoms, at least 8 paths, minima and saddles relaxed again with 287 atoms): 17 min on 16 vCPUs (AMD EPYC).", "The learned potential PET-OMat, finite-difference Hessian to precondition DFT's steps, 4 runs (95 atoms): 63 to 73 s each on 4 vCPUs (AMD EPYC), summing to 4.7 min.", "r²SCAN single point (95 atoms, 1 k-point, spin-polarised, charged cell): 3.7 min on 16 vCPUs (AMD EPYC).", "Together these used 144 vCPU-hours."]}}